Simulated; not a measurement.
{"formula": "La2Pd6B", "space_group": "P-3m1", "property": "Bader charges", "method": {"name": "r²SCAN, with Bader's analysis of the density", "program": "our DFT code", "known_error": "In our tests on over 100 crystals, our DFT code's and VASP's mean charges of an element differed by 0.01 e in the median, and by about 0.3 e at most, in perchlorates, where our DFT code's match a calculation with all the electrons."}, "notes": ["A Bader charge is not an oxidation state: in a salt it's usually smaller, and in an alloy it also counts how the atoms share the space.", "Our own script averages the atoms' charges, and gives any maximum of the density on a bond between two like atoms of a non-metal or metalloid to those atoms.", "Electrons between the atoms, as in an electride, count as an atom's unless the density has a maximum there."], "caution": "The crystal's structure or ground state is in some doubt; see the notes after the results.", "structure": {"cell": {"a": 5.863, "c": 5.362}, "sites": [["La", "2d", "1/3", "2/3", 0.2321], ["Pd", "6i", 0.1623, 0.8377, 0.7366], ["B", "1a", 0, 0, 0]], "relaxed_in": "r²SCAN", "starting_structure": "a calculated one from the Alexandria database"}, "values": {"mean_charges_e": {"La": 1.54, "Pd": -0.54, "B": 0.16}, "mean_basin_volumes_Å3": {"La": 19.1, "Pd": 19.1, "B": 7.2}}, "ground_state": {"method": "r²SCAN", "program": "our DFT code", "energy_above_hull_meV_per_atom": 51, "magnetic_order": "none"}, "notes_on_the_results": {"notes": ["The remaining notes are on the crystal's structure and ground state.", "Another structure of this formula, one from Alexandria in space group R-3m, lies 42 meV per atom below the crystal."]}, "run_times": {"this_property": ["Our DFT code, r²SCAN single point with Bader charges (9 atoms, 675 k-points): 23 s on 4 vCPUs (AMD EPYC)."]}}